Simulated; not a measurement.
{"formula": "TbIr3B2", "space_group": "P6/mmm", "property": "Seebeck coefficient against doping and temperature", "of": {"carriers": "holes"}, "method": {"name": "Boltzmann equation at a constant relaxation time, on r²SCAN's bands with spin–orbit coupling", "program": "VASP 6.6.1 and BoltzTraP2 26.3.1", "known_error": "In our tests on six undoped semimetals at 300 K, it had the wrong sign in four, and missed the measured coefficients by 9 to 177 μV/K. In later tests with our DFT code on ScAs and WSi₂, whose bands overlap by over 1 eV, it had the right signs, and missed their small coefficients by up to 7 μV/K. Our only test on a doped crystal whose bands overlap by over 0.1 eV in r²SCAN was Cu₃SbSe₄, which is really a semiconductor, and there it missed measured coefficients by up to 340 μV/K."}, "notes": ["The bands are VASP's, with its own PAW files, since our DFT code can't give spin–orbit coupling with the PAW files that we made to hold 4f in the core. So their gap without the coupling can differ from the ground state's.", "Each mass is that of one parabolic band with as many holes and the same conductivity or Seebeck coefficient. Those are of the holes alone, and count the undoped crystal's own among them.", "The values without an axis are for grains of all orientations side by side.", "While one sign of carrier conducts, the coefficient depends on how the relaxation time changes with energy, and not on its length. The second set of values has scattering in proportion to the density of states, which in doped crystals missed measurements by more, nearly always falling short, and sometimes had the wrong sign. Among undoped semimetals it had the measured sign in CoSi, NbP, NbAs, TaAs and ScAs, but on r²SCAN's bands not in Fe₂VAl.", "Doping only moves the Fermi level in the static crystal's bands, which is crude at 10²¹ per cm³. Phonon drag and polarons are left out, and whether the crystal can be so doped or so heated isn't calculated.", "The remaining notes are on the crystal's structure and ground state.", "Tb is calculated as trivalent, with its 4f electrons held in the core, so their moment and levels are left out. Its PAW file is pslibrary's, regenerated with an added f projector that was set by agreement with VASP.", "The ground state's values with spin–orbit coupling are our DFT code's without it, plus the changes that VASP finds in r²SCAN, since our DFT code can't add it with our PAW files that hold 4f electrons in the core."], "caution": "Some of these results are doubtful; see the notes after them.", "values": {"net_doping_per_cm3": [1e+18, 1e+19, 1e+20, 1e+21], "seebeck_coefficient_microvolt_per_K": {"300 K": [-11, -11, -11, -9], "600 K": [-21, -21, -21, -20], "900 K": [-28, -28, -28, -29]}, "seebeck_coefficient_with_scattering_by_density_of_states_microvolt_per_K": {"300 K": [-9, -9, -9, -10], "600 K": [-15, -15, -14, -12], "900 K": [-21, -21, -21, -20]}, "seebeck_coefficient_by_axis_microvolt_per_K": {"a": {"300 K": [-1, -1, -2, -4], "600 K": [-6, -7, -7, -10], "900 K": [-14, -14, -14, -17]}, "c": {"300 K": [-16, -16, -16, -13], "600 K": [-29, -29, -29, -26], "900 K": [-36, -36, -36, -35]}}, "conductivity_over_relaxation_time_1e18_per_ohm_m_s": {"300 K": [350, 350, 350, 330], "600 K": [360, 360, 360, 340], "900 K": [360, 360, 360, 340]}, "conductivity_over_relaxation_time_by_axis_1e18_per_ohm_m_s": {"a": {"300 K": [200, 200, 200, 190], "600 K": [190, 190, 190, 190], "900 K": [190, 190, 190, 180]}, "c": {"300 K": [670, 670, 660, 620], "600 K": [700, 690, 690, 640], "900 K": [710, 710, 700, 660]}}, "undoped_seebeck_coefficient_microvolt_per_K": {"300 K": -11, "600 K": -21, "900 K": -28}, "undoped_seebeck_coefficient_with_scattering_by_density_of_states_microvolt_per_K": {"300 K": -9, "600 K": -15, "900 K": -21}, "undoped_seebeck_coefficient_by_axis_microvolt_per_K": {"a": {"300 K": -1, "600 K": -6, "900 K": -14}, "c": {"300 K": -16, "600 K": -29, "900 K": -36}}, "undoped_conductivity_over_relaxation_time_1e18_per_ohm_m_s": {"300 K": 350, "600 K": 360, "900 K": 360}, "undoped_conductivity_over_relaxation_time_by_axis_1e18_per_ohm_m_s": {"a": {"300 K": 200, "600 K": 190, "900 K": 190}, "c": {"300 K": 670, "600 K": 700, "900 K": 710}}, "undoped_carriers_of_each_sign_per_cm3": {"300 K": 2.5e+21, "600 K": 2.7e+21, "900 K": 2.8e+21}, "fermi_level_below_the_valence_band_top_eV": {"300 K": [0.71, 0.71, 0.71, 0.75], "600 K": [0.71, 0.71, 0.71, 0.75], "900 K": [0.71, 0.71, 0.72, 0.75]}, "conductivity_mass_in_electron_masses": {"300 K": [0.37, 0.37, 0.38, 0.42], "600 K": [0.4, 0.4, 0.4, 0.45], "900 K": [0.44, 0.44, 0.44, 0.49]}, "seebeck_mass_in_electron_masses": {"300 K": [0.68, 0.68, 0.68, 0.6], "600 K": [0.63, 0.63, 0.62, 0.54], "900 K": [0.58, 0.58, 0.57, 0.51]}, "overlap_of_these_bands_eV": 1.42}, "structure": {"cell": {"a": 5.448, "c": 3.121}, "sites": [["Tb", "1a", 0, 0, 0], ["Ir", "3g", 0.5, 0, 0.5], ["B", "2c", "1/3", "2/3", 0]], "relaxed_in": "r²SCAN", "starting_structure": "a calculated one from the Materials Project"}, "ground_state": {"method": "r²SCAN", "program": "our DFT code", "energy_above_hull_meV_per_atom": 8, "magnetic_order_without_4f_moments": "none"}, "notes_on_the_results": {"notes": ["The undoped crystal's own electrons and holes change the coefficient by 10 μV/K or more up to 10²¹ per cm³ at 300 K, up to 10²¹ at 600 K and up to 10²¹ at 900 K, and the second set's often at heavier doping and lower temperature too. Those values, of which some even have their sign reversed, hang on the overlap, and on giving electrons and holes the same relaxation time. r²SCAN can close a real gap. In our DFT code and without spin–orbit coupling, HSE06 gives these bands no gap.", "The bands have an overlap of 1.42 eV, against an overlap of 1.34 eV without spin–orbit coupling. A narrow gap or an overlap can change much with the method, and these results with it. The 4f electrons of Tb are held in the core. That leaves out their moments, which would scatter the carriers, and their levels, which may lie in the gap and trap them.", "Within 0.3 eV of their top, the valence bands have maxima at a point near k = (0.5, 0, 0.31) (6 valleys). Here k is in the reciprocal axes of the conventional cell. Valleys with a barrier of under 15 meV between them count as one.", "BoltzTraP2 interpolated the bands from 793 k-points that symmetry leaves distinct, and misses further points in and around the overlap by about 6 meV.", "If the real crystal has a gap, even HSE06 may leave it too narrow or closed, since the structure was relaxed without one, which can move the bonds that set it.", "The undoped values hang on the overlap, and the coefficient above all on the assumption that electrons and holes have the same relaxation time.", "No doping that was calculated gives the coefficient the carriers' own sign, so they have no power factor."]}, "run_times": {"this_property": ["VASP, r²SCAN single point, 2 runs (6 atoms): 28 s (96 k-points, light settings) and 2.6 min (832 k-points) on 4 vCPUs (AMD EPYC).", "VASP, r²SCAN single point with band energies (6 atoms, 637 k-points, bands at 144 k-points): 2.8 min on 4 vCPUs (AMD EPYC).", "VASP, r²SCAN+SOC single point with band energies, 4 runs (6 atoms, 832 k-points): from 8.1 min (bands at 56 k-points) to 45 min (bands at 247 k-points) on 16 vCPUs (AMD EPYC), summing to 1.8 h.", "BoltzTraP2, band interpolation and Boltzmann transport (6 atoms, 10 bands, 793 irreducible k-points): 57 s on 4 vCPUs (Intel Xeon).", "BoltzTraP2, band interpolation and search for valleys (6 atoms, 10 bands, 793 irreducible k-points): 46 s on 4 vCPUs (Intel Xeon).", "Together these used 29 vCPU-hours."]}}